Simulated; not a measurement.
{"reaction": "[SiO(OH)₃]⁻ + C₉H₇NO ⇌ [Si(C₉H₆NO)(OH)₄]⁻", "what": "Exchange of hydroxide, oxide or water for C₉H₇NO, to give Si(IV) with 1 × 8-hydroxyquinolinate, at a net charge of −1", "ligand": {"name": "8-hydroxyquinolinate", "as_a_neutral_molecule": "C₉H₇NO", "SMILES_without_its_movable_protons,_and_with_its_donors_numbered": "[O-:1]c1cccc2ccc[n:2]c12"}, "about": "An equilibrium in water at 25 °C and infinite dilution, of the sort that decides what wet etches, cleans and polishes dissolve and keep in solution. A complex here has one central atom, and is given in its lowest form found, with whatever number of bound waters that has. Ions and ligands are crossed to fill series, so many of these species would really precipitate, polymerise or react further, or form too slowly to be seen, and none of that is considered.", "series": ["Exchange of hydroxide, oxide or water for C₉H₇NO, to give M(IV) with 1 × 8-hydroxyquinolinate, at a net charge of −1", "Exchange of hydroxide, oxide or water for L, with a charge of 0, to give Si(IV) with 1 × L, at a net charge of −1", "Exchange of hydroxide, oxide or water for C₉H₇NO, to give Si(IV) with n × 8-hydroxyquinolinate, at a net charge of −1", "Exchange of hydroxide, oxide or water for C₉H₇NO, to give Si(IV) with 1 × 8-hydroxyquinolinate, at a net charge of q"], "method": {"solvent": "There are two models of the water, both inside a continuum. The fuller one gives each solute 12 explicit outer waters, beyond any that are bound to its centre. The other has no outer waters. The continuum has no hydrogen bonds, and hydrates small or highly charged ions too weakly, so without outer waters a reaction that neutralises charge is often too favourable by many powers of ten.", "structures": "The learned potential OrbMol-v2, with a cheap continuum and corrections from DFT, searched the number of bound waters, the donors, the protons' places, the shape and the conformation. The lowest forms were then relaxed in B3LYP-D4 by PySCF, in C-PCM water with SMD's radii, with def2-SVP on H to F, def2-TZVP on heavier atoms (less the main groups' f functions), and diffuse functions on N, chalcogens and halogens. They were ranked by their free energy in ωB97M-V, the main method, less 8 kJ/mol for each bound water, which is our estimate of its gain from outer waters. The lowest was given outer waters, as were any close second and any likely form with one or two more bound waters, which may last only among outer ones. The lowest of those was then taken, by that method and the potential's vibrations, or by DFT's own where those were in doubt. It's used in every method. The model with no outer waters uses the form from which that cluster was begun, which needn't be its own lowest. Except under its clusters, a species is described below as it is with no outer waters.", "outer_waters": "The learned potential searched about 250 arrangements of the outer waters on that form, and B3LYP-D4 relaxed the whole of the likeliest cluster in which the solute keeps its protons and ligands. Its vibrations are from one-sided differences of DFT's forces, less the potential's estimate of their anharmonic error. A solute X has the chemical potential of X(H₂O)₁₂, less that of (H₂O)₁₂ at a twelfth of the liquid's concentration. One minimum so stands for the liquid's many arrangements. Bound waters may come off as it relaxes, which leaves more than 12 outer ones, and those further ones are subtracted at water's own chemical potential. The solute's conformation isn't searched again among the waters, so it may keep an inner hydrogen bond that they would really open. A free ligand, or an ion with only water's ligands, usually has the mean of two or three independent searches. Any CCSD(T) value with outer waters is ωB97M-V's, plus what CCSD(T) changes in the reaction without them, in which each proton is for this counted as H₃O⁺ less H₂O. There is none if a species has another form among the waters.", "free_energies": "All methods share the terms for nuclear motion: a rigid rotor with B3LYP-D4's unscaled harmonic vibrations, from differences of its forces, with Grimme's free-rotor entropy for modes under about 100 cm⁻¹. Small imaginary wavenumbers, which waters' nearly free turns often give, count as real. The terms include the spin's multiplicity and the symmetry number, which for a complex and its clusters is that of its donors on the nearest ideal polyhedron, halved if it's chiral and its ligand isn't. A linear complex has the whole molecule's, if that is larger. Other forms, conformers and orbital degeneracy aren't counted. Solutes are at 1 mol/L, and water is the pure liquid.", "energies": "Final energies are single points by PySCF, in the def2-TZVPD basis with density fitting, in SMD's continuum of water at 25 °C, with SMD18's radii for Br and I and at least 2 Å for each metal. Elements past Kr have def2's scalar-relativistic core potentials, and there is no other relativity, no spin–orbit coupling and no counterpoise correction. The second continuum is C-PCM, with 1.2 times the van der Waals radii (1.32 Å for H, and at least 2.4 Å for metals) and no surface tensions. The values in a vacuum are on the same structures. There most ions with two or more negative charges don't bind their last electrons, which only the basis holds in. CCSD(T) is a composite estimate of its basis limit in a vacuum, with ωB97M-V's solvation energy added: Hartree–Fock in quadruple zeta, MP2's correlation extrapolated from triple and quadruple zeta (both by PySCF), and Psi4's DLPNO-CCSD(T) less its local MP2 in triple zeta, with its normal cut-offs, but for a tight one on pairs and looser ones on triples. The bases are jun-cc-pV(n+d)Z for H, B to F and Al to Cl, cc-pwCVnZ for the d block, and aug-cc-pwCVnZ less its highest diffuse shell for the heavier p block, with core potentials from Cu on. The d block's outer cores and the heavier p block's d shells are correlated, and other cores are frozen. On 14 small reactions of ours, the local approximation was 0.014 eV (0.6% of their mean size) from canonical CCSD(T) on average, and at most 0.04 eV (3%), and bound every complex a little too weakly.", "water": "With outer waters, a water molecule's chemical potential is the step from (H₂O)₁₂ to (H₂O)₁₃, by the means of about 16 searches of each. Without them, it's that of one molecule in the continuum, at 55.34 mol/L.", "properties": "Charges, spins and Wiberg's bond orders are of ωB97M-V's orbitals in SMD, in intrinsic atomic orbitals that are built on the free atoms' Hartree–Fock orbitals. The frontier levels are that calculation's too, where the lowest empty one is often a diffuse state, and the dipole is about the centre of mass.", "tests": "Of 464 species that were searched again with twice the starts, 13 came out over 14 kJ/mol lower with outer waters, which is 2.5 powers of ten in a constant, and 13 as much higher. The largest fall was 25 kJ/mol. Of 925 searches of outer waters on ions that had several, 1 ended over 25 kJ/mol above their middle one, or the lower of two. Such a stray is left out, but wouldn't be noticed in a complex with a ligand, which nearly always has only one. In 189 reactions with no outer waters, ωB97M-V/def2-QZVPPD was 2.9 kJ/mol from the main method on average (4.2% of their free energies' mean size). In 189 reactions with no outer waters, ωB97M-V by Psi4 was 0.9 kJ/mol from the main method on average (1.3% of their free energies' mean size).", "runs": "The runs below include those on rival forms, whose warnings needn't apply to the forms that are used."}, "results": [{"model": "with 12 outer waters", "equation": "[SiO(OH)₃]⁻ + C₉H₇NO ⇌ [Si(C₉H₆NO)(OH)₄]⁻", "known_error": "We found too few measured constants of this sort to check it. As a rough guide, this is the check of our binding constants. Against 553 binding constants that were measured, or follow from measured constants, ωB97M-V's values with 12 outer waters were 2.5 powers of ten off on average (50% of their mean size), with a mean error of +1.8.", "scatter": "Independent searches of one solute's outer waters scatter by about 6 kJ/mol, which here is a standard deviation of about 1.4 in the value.", "log₁₀ K of exchange": {"ωB97M-V": -1.7, "PBE0-D3(BJ)": -3.6, "r²SCAN-D4": -3.2, "CCSD(T)": -1.9}, "agreement": "The 4 methods agree in sign, and span 1.9, or 112% of ωB97M-V's value. They share the structures and the model of the water, whose errors aren't in that spread."}, {"model": "with no outer waters", "equation": "[SiO(OH)₃]⁻ + C₉H₇NO ⇌ [Si(C₉H₆NO)(OH)₄]⁻", "known_error": "We found too few measured constants of this sort to check it. As a rough guide, this is the check of our binding constants. Against 553 binding constants that were measured, or follow from measured constants, ωB97M-V's values with no outer waters were 9.3 powers of ten off on average (185% of their mean size), with a mean error of +9.3.", "log₁₀ K of exchange": {"ωB97M-V": -3.9, "PBE0-D3(BJ)": -4.5, "r²SCAN-D4": -3.5, "LC-ωPBE-D3(BJ)": -4.4, "CCSD(T)": -4.2}, "agreement": "The 5 methods agree in sign, and span 1.0, or 26% of ωB97M-V's value. They share the structures and the model of the water, whose errors aren't in that spread.", "in_another_continuum": {"ωB97M-V in C-PCM": -2.1}}], "free_energy's_parts_kJ_per_mol": {"ωB97M-V energy in a vacuum": -114.8, "ωB97M-V SMD solvation": 78.6, "B3LYP-D4 nuclear motion, with spin and symmetry": 58.7, "total with no outer waters": 22.5, "ωB97M-V change to the model with outer waters": -12.6, "total with 12 outer waters": 9.9}, "species": [{"species": "[SiO(OH)₃]⁻", "spin": "singlet", "coordination_number": 4, "shape": "tetrahedral", "bonds_to_the_centre": [{"donor": "O", "B3LYP-D4_lengths_Å": [1.571], "ωB97M-V_bond_orders": [1.11]}, {"donor": "OH", "B3LYP-D4_lengths_Å": [1.67, 1.67, 1.68], "ωB97M-V_bond_orders": [0.67, 0.67, 0.66]}], "ωB97M-V_charges_e": {"Si": 1.86, "OH, on average": -0.54, "O": -1.24}, "most_positive_proton": {"on": "O", "ωB97M-V_charge_e": 0.41, "B3LYP-D4_bond_length_Å": 0.968}, "ωB97M-V_levels_eV": {"highest filled": -9.656, "lowest empty": 0.748}, "ωB97M-V_dipole_D": 3.57, "ωB97M-V_SMD_solvation_energy_kJ_per_mol": -329.1, "CCSD_T1_diagnostic": 0.0133, "B3LYP-D4_zero_point_energy_kJ_per_mol": 117.5, "symmetry_number": 3, "searched": {"relaxations by the learned potential": 264, "constitutions ranked by DFT": 7, "forms that DFT began to relax": 6}, "other_forms": [{"form": "[Si(OH)₅]⁻", "spin": "singlet", "shape": "trigonal bipyramidal", "donors": {"OH": 5}, "free_energy_above_it_with_no_outer_waters_kJ_per_mol": {"ωB97M-V": 16.2, "PBE0-D3(BJ)": 18.6, "r²SCAN-D4": 14.7, "LC-ωPBE-D3(BJ)": 17.8}}], "forms_compared_with_outer_waters": {"about": "Each is from its own search, and as DFT left it. Their free energies are by ωB97M-V and the learned potential's vibrations, and are unsure by about 10 kJ/mol. ", "forms": [{"form": "[SiO(OH)₃]⁻", "spin": "singlet", "shape": "tetrahedral", "donors": {"OH": 3, "O": 1}, "free_energy_kJ_per_mol": 0}, {"form": "[Si(OH)₅]⁻", "spin": "singlet", "shape": "trigonal bipyramidal", "donors": {"OH": 5}, "free_energy_kJ_per_mol": 39}]}, "its_clusters_with_outer_waters": [{"hydrogen_bonds_given_to_the_outer_waters": 3, "hydrogen_bonds_taken_from_them": 6, "ωB97M-V_charge_on_them_e": -0.25, "B3LYP-D4_bonds_to_the_centre_Å": {"O": [1.594], "OH": [1.651, 1.658, 1.659]}, "ωB97M-V_chemical_potential_less_that_with_no_outer_waters_kJ_per_mol": -25.1}, {"hydrogen_bonds_given_to_the_outer_waters": 3, "hydrogen_bonds_taken_from_them": 6, "ωB97M-V_charge_on_them_e": -0.25, "B3LYP-D4_bonds_to_the_centre_Å": {"O": [1.597], "OH": [1.651, 1.655, 1.659]}, "ωB97M-V_chemical_potential_less_that_with_no_outer_waters_kJ_per_mol": -25.3}]}, {"species": "C₉H₇NO", "spin": "singlet", "the_ligands'_movable_protons_are_on": {"phenolic O": 1}, "most_positive_proton": {"on": "O", "ωB97M-V_charge_e": 0.407, "B3LYP-D4_bond_length_Å": 0.98}, "ωB97M-V_most_negative_donor's_charge_e": -0.56, "ωB97M-V_levels_eV": {"highest filled": -8.234, "lowest empty": 0.318}, "ωB97M-V_dipole_D": 4.21, "ωB97M-V_SMD_solvation_energy_kJ_per_mol": -22.0, "CCSD_T1_diagnostic": 0.0117, "B3LYP-D4_zero_point_energy_kJ_per_mol": 367.7, "symmetry_number": 1, "searched": {"relaxations by the learned potential": 132, "constitutions ranked by DFT": 2, "forms that DFT began to relax": 4}, "its_clusters_with_outer_waters": [{"hydrogen_bonds_given_to_the_outer_waters": 1, "hydrogen_bonds_taken_from_them": 3, "ωB97M-V_charge_on_them_e": -0.1, "ωB97M-V_chemical_potential_less_that_with_no_outer_waters_kJ_per_mol": 27.9}, {"hydrogen_bonds_given_to_the_outer_waters": 1, "hydrogen_bonds_taken_from_them": 4, "ωB97M-V_charge_on_them_e": -0.1, "ωB97M-V_chemical_potential_less_that_with_no_outer_waters_kJ_per_mol": 25.1}, {"hydrogen_bonds_given_to_the_outer_waters": 1, "hydrogen_bonds_taken_from_them": 3, "ωB97M-V_charge_on_them_e": -0.1, "ωB97M-V_chemical_potential_less_that_with_no_outer_waters_kJ_per_mol": 20.0}]}, {"species": "[Si(C₉H₆NO)(OH)₄]⁻", "spin": "singlet", "coordination_number": 5, "shape": "trigonal bipyramidal", "opposite_each_other": ["OH and phenolic O of C₉H₆NO"], "bonds_to_the_centre": [{"donor": "phenolic O of C₉H₆NO", "B3LYP-D4_lengths_Å": [1.81], "ωB97M-V_bond_orders": [0.48]}, {"donor": "OH", "B3LYP-D4_lengths_Å": [1.688, 1.69, 1.692, 1.763], "ωB97M-V_bond_orders": [0.67, 0.68, 0.67, 0.57]}], "ωB97M-V_charges_e": {"Si": 1.86, "C₉H₆NO": -0.65, "OH, on average": -0.55}, "most_positive_proton": {"on": "O", "ωB97M-V_charge_e": 0.398, "B3LYP-D4_bond_length_Å": 0.967}, "ωB97M-V_levels_eV": {"highest filled": -7.724, "lowest empty": 0.576}, "ωB97M-V_dipole_D": 10.34, "ωB97M-V_SMD_solvation_energy_kJ_per_mol": -272.6, "CCSD_T1_diagnostic": 0.0125, "B3LYP-D4_zero_point_energy_kJ_per_mol": 493.1, "symmetry_number": 3, "searched": {"relaxations by the learned potential": 176, "constitutions ranked by DFT": 17, "forms that DFT began to relax": 9}, "other_forms": [{"form": "[Si(C₉H₆NO)(OH)₄]⁻", "spin": "singlet", "shape": "octahedral", "donors": {"phenolic O of C₉H₆NO": 1, "ring N of C₉H₆NO": 1, "OH": 4}, "free_energy_above_it_with_no_outer_waters_kJ_per_mol": {"ωB97M-V": 5.2, "PBE0-D3(BJ)": 4.7, "r²SCAN-D4": 3.6, "LC-ωPBE-D3(BJ)": 0.7}}, {"form": "[SiO(C₉H₆NO)(OH)₂]⁻", "spin": "singlet", "shape": "tetrahedral", "donors": {"phenolic O of C₉H₆NO": 1, "OH": 2, "O": 1}, "free_energy_above_it_with_no_outer_waters_kJ_per_mol": {"ωB97M-V": -1.3, "PBE0-D3(BJ)": -5.8, "r²SCAN-D4": -0.2, "LC-ωPBE-D3(BJ)": -4.9}}], "B3LYP-D4_harmonic_wavenumbers_cm⁻¹": "24 58 77 130 150 178 183 189 233 265 317 385 388 395 409 420 430 441 447 474 484 507 522 565 607 616 647 666 681 747 771 800 806 815 819 868 888 905 908 929 934 971 972 1008 1023 1056 1089 1114 1141 1185 1238 1256 1321 1355 1408 1422 1444 1500 1542 1614 1639 1659 3151 3175 3183 3192 3206 3227 3811 3815 3818 3826", "B3LYP-D4_atoms_Å": "Si 0.000 0.000 0.000; O -0.862 -1.538 -0.412; C -0.439 -2.708 -0.870; C 0.893 -3.011 -1.151; C 1.276 -4.283 -1.634; C 0.348 -5.280 -1.854; C -1.022 -5.021 -1.586; C -2.034 -5.998 -1.786; C -3.347 -5.691 -1.507; C -3.649 -4.394 -1.024; N -2.739 -3.459 -0.825; C -1.433 -3.738 -1.093; H 1.655 -2.249 -0.992; H 2.335 -4.468 -1.835; H 0.643 -6.263 -2.226; H -1.751 -6.985 -2.161; H -4.148 -6.420 -1.647; H -4.688 -4.130 -0.797; O 0.782 1.539 0.355; O 0.893 -0.848 1.161; O 0.535 0.093 -1.598; O -1.505 0.621 0.455; H 0.461 1.958 1.164; H 1.544 -0.280 1.596; H 1.036 0.905 -1.761; H -2.206 -0.042 0.383", "forms_compared_with_outer_waters": {"about": "Each is from its own search, and as DFT left it. Their free energies are by ωB97M-V and the learned potential's vibrations, and are unsure by about 10 kJ/mol. ", "forms": [{"form": "[Si(C₉H₆NO)(OH)₄]⁻", "spin": "singlet", "shape": "trigonal bipyramidal", "donors": {"phenolic O of C₉H₆NO": 1, "OH": 4}, "free_energy_kJ_per_mol": 0}, {"form": "[Si(C₉H₆NO)(OH)₄]⁻", "spin": "singlet", "shape": "octahedral", "donors": {"phenolic O of C₉H₆NO": 1, "ring N of C₉H₆NO": 1, "OH": 4}, "free_energy_kJ_per_mol": 4}]}, "its_clusters_with_outer_waters": [{"hydrogen_bonds_given_to_the_outer_waters": 2, "hydrogen_bonds_taken_from_them": 7, "ωB97M-V_charge_on_them_e": -0.35, "B3LYP-D4_bonds_to_the_centre_Å": {"phenolic O of C₉H₆NO": [1.792], "OH": [1.689, 1.695, 1.698, 1.747]}, "ωB97M-V_chemical_potential_less_that_with_no_outer_waters_kJ_per_mol": -13.4}], "the_first_cluster's_B3LYP-D4_atoms_Å": "Si 0.000 0.000 0.000; O -0.803 -1.576 0.286; C -0.416 -2.830 0.094; C 0.897 -3.279 0.208; C 1.224 -4.642 0.019; C 0.258 -5.580 -0.287; C -1.092 -5.165 -0.429; C -2.142 -6.062 -0.762; C -3.429 -5.591 -0.910; C -3.669 -4.210 -0.725; N -2.719 -3.348 -0.407; C -1.438 -3.789 -0.246; H 1.681 -2.565 0.456; H 2.268 -4.950 0.123; H 0.511 -6.633 -0.429; H -1.910 -7.121 -0.904; H -4.255 -6.256 -1.168; H -4.679 -3.805 -0.846; O 0.802 1.537 -0.216; O 0.955 -0.289 1.370; O 0.397 -0.554 -1.556; O -1.517 0.719 0.186; H 0.482 2.102 -0.950; H 1.549 0.447 1.578; H 0.929 0.075 -2.065; H -2.281 0.092 0.270; O -5.609 -0.287 -1.476; H -6.190 0.438 -1.199; H -4.975 0.121 -2.123; O -2.064 2.412 2.253; H -1.834 1.816 1.498; H -2.235 1.780 2.996; O -3.911 3.810 0.785; H -4.801 3.449 0.919; H -3.335 3.314 1.419; O 0.636 3.248 1.929; H -0.288 3.067 2.200; H 0.750 2.652 1.148; O -2.445 0.459 4.148; H -1.674 -0.132 3.973; H -3.217 -0.030 3.776; O -3.681 0.709 -3.109; H -3.338 1.438 -2.541; H -3.029 -0.025 -2.997; O -2.613 2.608 -1.384; H -2.179 1.916 -0.821; H -3.152 3.120 -0.737; O -3.690 -0.896 0.415; H -3.299 -1.766 0.113; H -4.405 -0.682 -0.231; O -0.326 -1.246 3.570; H 0.168 -0.914 2.778; H 0.336 -1.305 4.274; O -4.578 -0.846 2.963; H -4.273 -0.920 2.019; H -4.692 -1.760 3.264; O -1.959 -1.434 -2.745; H -1.095 -1.132 -2.376; H -2.351 -1.957 -2.022; O -0.120 3.289 -2.260; H -1.066 3.205 -1.983; H 0.137 4.189 -2.010"}], "run_times": ["a search by a learned potential (OrbMol-v2, with a cheap continuum), with single points by B3LYP-D4 in C-PCM water in PySCF, 3 runs (3 to 18 atoms): 18 to 167 s each on 8 vCPUs (AMD EPYC).", "relaxation of the likeliest forms by B3LYP-D4 in C-PCM water, in PySCF, 2 runs (3 to 11 atoms): 17 to 200 s each on 4 vCPUs (AMD EPYC).", "a search by a learned potential (OrbMol-v2, with a cheap continuum), with single points and forces by B3LYP-D4 in C-PCM water in PySCF, 2 runs (14 to 29 atoms): 115 to 999 s each on 8 vCPUs (AMD EPYC, Intel Xeon).", "vibrations by B3LYP-D4 in C-PCM water, in PySCF, 3 runs (3 to 11 atoms): 5 to 208 s each on 4 vCPUs (AMD EPYC).", "def2-TZVPD single points in PySCF, in four functionals in SMD water, and in ωB97M-V also in C-PCM and a vacuum, 6 runs (3 to 18 atoms): 11 to 536 s each on 4 vCPUs (AMD EPYC).", "a search for forms with more bound waters by a learned potential (OrbMol-v2, with a cheap continuum), with single points by B3LYP-D4 in C-PCM water in PySCF, 2 runs (14 to 29 atoms): 29 to 101 s each on 8 vCPUs (AMD EPYC).", "a search of outer waters by a learned potential (OrbMol-v2, with a cheap continuum), 9 runs (44 to 62 atoms): 712 to 1,448 s each on 32 vCPUs (AMD EPYC, Intel Xeon).", "relaxation with outer waters by B3LYP-D4 in C-PCM water, in PySCF, 7 runs (44 to 54 atoms): 468 to 909 s each on 16 vCPUs (AMD EPYC).", "def2-TZVPD single points in PySCF, in three functionals in SMD water, 4 runs (44 to 47 atoms): 587 to 784 s each on 16 vCPUs (AMD EPYC, Intel Xeon).", "vibrations with outer waters by B3LYP-D4 in C-PCM water, in PySCF, 11 runs (44 to 62 atoms): 1,415 to 2,384 s each on 32 vCPUs (AMD EPYC, Intel Xeon).", "relaxation of the likeliest forms by B3LYP-D4 in C-PCM water, in PySCF, 2 runs (18 to 26 atoms): 138 to 705 s each on 8 vCPUs (AMD EPYC, Intel Xeon).", "vibrations by B3LYP-D4 in C-PCM water, in PySCF, 4 runs (18 to 26 atoms): 266 to 999 s each on 16 vCPUs (AMD EPYC, Intel Xeon).", "def2-TZVPD single points in PySCF, in three functionals in SMD water, 5 runs (54 to 62 atoms): 693 to 1,920 s each on 32 vCPUs (AMD EPYC).", "def2-TZVPD single points in PySCF, in four functionals in SMD water, and in ωB97M-V also in C-PCM and a vacuum, 3 runs (23 to 26 atoms): 582 to 819 s each on 8 vCPUs (AMD EPYC).", "relaxation with outer waters by B3LYP-D4 in C-PCM water, in PySCF, 2 runs (62 atoms): 645 to 1,065 s each on 32 vCPUs (AMD EPYC)."]}